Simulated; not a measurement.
{"formula": "ScHfAu", "space_group": "C2/m", "property": "plasma frequency and Fermi velocity", "method": {"name": "r²SCAN", "program": "The DFT code and BoltzTraP2 26.3.1", "known_error": "In our tests on 28 metals, its plasma frequencies missed the measured ones by 13% in the median and were mostly too high, most of all in the magnets Fe and FeSn, at 1.7 and 2.6 times the measured."}, "notes": ["BoltzTraP2 interpolated the bands from 3400 irreducible k-points. The sums over the Fermi surface are at 300 K, without spin–orbit coupling. The plasma frequency is Drude's, unscreened. All electrons are taken to have one mean free path λ, which isn't calculated. Correlations that make electrons heavier are left out."], "values": {"plasma_frequency_eV": 3.22, "rms_fermi_velocity_1e5_m_per_s": 3.31, "resistivity_times_mean_free_path_1e-16_ohm_m2": 17.3, "lowest_plasma_frequency_eV": 2.2, "highest_plasma_frequency_eV": 3.77, "resistivity_times_mean_free_path_along_best_axis_1e-16_ohm_m2": 13.2, "resistivity_times_mean_free_path_along_worst_axis_1e-16_ohm_m2": 34.5}, "structure": {"cell": {"a": 15.098, "b": 3.342, "c": 4.912, "beta": 90.51}, "sites": [["Sc", "4i", 0.0837, 0, 0.2262], ["Hf", "4i", 0.2285, 0, 0.7475], ["Au", "4i", 0.4204, 0, 0.2972]], "relaxed_in": "r²SCAN", "starting_structure": "a calculated one from the Alexandria database"}, "ground_state": {"method": "r²SCAN", "program": "dft", "energy_above_hull_meV_per_atom": 100, "magnetic_order": "none"}, "notes_on_the_results": {"notes": ["The plasma frequency is 3.77 eV along b, 3.47 at 7° from the normal to the ab plane and 2.20 at 7° from a, with a root mean square of 3.22. On their own k-mesh, these sums have 0.75 states per eV and atom at the Fermi level.", "The resistivity times λ is 13.2 × 10⁻¹⁶ Ω m² at 4° from the normal to the ab plane, 14.6 along b and 34.5 at 4° from a, with a harmonic mean of 17.3."]}, "run_times": {"this_property": ["r²SCAN single point with band energies (6 atoms, 360 k-points, bands at 153 k-points): 21 s on 4 vCPUs (Intel Xeon).", "r²SCAN single point with band energies, 7 runs (6 atoms, 360 k-points): from 15 s (bands at 320 k-points) to 2.1 min (bands at 1,700 k-points) on 16 vCPUs (Intel Xeon), summing to 4.2 min.", "BoltzTraP2, band interpolation and Boltzmann transport, 3 runs (6 atoms, 7 bands): from 3 s (153 irreducible k-points) to 6 s (1,170 irreducible k-points) on 4 vCPUs (AMD EPYC), summing to 12 s.", "BoltzTraP2, band interpolation and Boltzmann transport (6 atoms, 7 bands, 3,400 irreducible k-points): 24 s on 32 vCPUs (AMD EPYC).", "Together these used 82 vCPU-minutes."]}}